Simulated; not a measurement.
{"formula": "RbTlMnCl4", "space_group": "P2_1/m", "property": "electric field gradients and quadrupole couplings", "method": {"name": "r²SCAN+U+rVV10 (U = 1.7 eV on Mn)", "program": "dft", "known_error": "In our tests on 74 crystals, none a known magnet or with a U, 83 quadrupole couplings lay typically 10% from the measured ones, but small ones can be far off, and in four salts with nearly degenerate d orbitals Fe's Mössbauer splittings were mostly 1.6 to 3 times too large."}, "notes": ["The gradients are for atoms at rest. Vzz is the tensor's principal value of largest size. A coupling is the size of eQVzz/h, for the isotope's tabulated quadrupole moment Q (Stone, IAEA, INDC(NDS)-0833, 2021). A site's number counts its element's sites in the structure's order.", "Spin–orbit coupling is left out, which can move the gradients at and beside Tl. In our tests it moved some heavy elements' by next to nothing, and Bi's in Bi₂Se₃ by over half.", "We haven't compared a gradient at Tl with measurement, so the known error doesn't cover it.", "The gradients are those of the magnetic state, whose order, uneven filling of the orbitals or slight distortion can give a site a gradient or an asymmetry that the structure's symmetry forbids. Where it makes a site's atoms differ, the largest is given. An NQR line leaves out the hyperfine field of that order, which would split it.", "The remaining notes are on the crystal's structure and ground state.", "In our tests on five chlorides and bromides, the gap in r²SCAN with a U was up to 1.5 eV too narrow.", "With spin–orbit coupling a gap in r²SCAN+U+rVV10 is usually too narrow, so it needn't be nearer the real one than the gap without.", "r²SCAN+U+rVV10 can choose the wrong magnetic order, or give one to a crystal that really has none."], "structure": {"cell": {"a": 6.902, "b": 7.024, "c": 9.104, "beta": 110.13}, "sites": [["Rb", "2e", 0.1921, 0.25, 0.0327], ["Tl", "2e", 0.3015, 0.25, 0.5825], ["Mn", "2e", 0.7949, 0.25, 0.2284], ["Cl", "2e", 0.5628, 0.25, 0.3634], ["Cl", "2e", 0.6356, 0.25, 0.952], ["Cl", "4f", -0.0279, 0.4932, 0.7087]], "relaxed_in": "r²SCAN+U+rVV10 (U = 1.7 eV on Mn)", "starting_structure": "a calculated one from the Alexandria database"}, "values": {"sites": {"Rb": {"Vzz_1e21_V_per_m2": -4.02, "asymmetry": 0.16, "isotope": "87Rb", "quadrupole_coupling_size_MHz": 13.0, "highest_NQR_line_MHz": 6.51}, "Tl": {"Vzz_1e21_V_per_m2": -3.71, "asymmetry": 0.52}, "Mn": {"Vzz_1e21_V_per_m2": -1.68, "asymmetry": 0.18, "isotope": "55Mn", "quadrupole_coupling_size_MHz": 13.4, "highest_NQR_line_MHz": 3.99}, "Cl1": {"Vzz_1e21_V_per_m2": 7.79, "asymmetry": 0.4, "Vzz_axis": "towards a neighbouring Mn", "isotope": "35Cl", "quadrupole_coupling_size_MHz": 15.4, "highest_NQR_line_MHz": 7.9}, "Cl2": {"Vzz_1e21_V_per_m2": 6.31, "asymmetry": 0.05, "Vzz_axis": "towards a neighbouring Mn", "isotope": "35Cl", "quadrupole_coupling_size_MHz": 12.5, "highest_NQR_line_MHz": 6.24}, "Cl3": {"Vzz_1e21_V_per_m2": 4.27, "asymmetry": 0.2, "Vzz_axis": "towards a neighbouring Mn", "isotope": "35Cl", "quadrupole_coupling_size_MHz": 8.44, "highest_NQR_line_MHz": 4.25}}}, "ground_state": {"method": "r²SCAN+U+rVV10", "program": "dft", "energy_above_hull_meV_per_atom": 59, "magnetic_order": "antiferromagnetic"}, "notes_on_the_results": {"notes": ["By Löwdin's projections, Cl1's p orbital along the axis of Vzz holds 1.78 electrons, and the two across it 1.91 each on average; Cl2's p orbital along the axis of Vzz holds 1.81 electrons, and the two across it 1.93 each on average; Cl3's p orbital along the axis of Vzz holds 1.83 electrons, and the two across it 1.88 each on average. These counts move charge from anions to cations, so they compare only between sites with like neighbours, and to about 0.03 electron. In our tests an imbalance of under 0.2 electron followed the gradient poorly."]}, "run_times": {"this_property": ["r²SCAN+U+rVV10 single point with electric field gradients (28 atoms, 48 k-points, spin-polarised): 2.3 min on 16 vCPUs (Intel Xeon).", "r²SCAN+U+rVV10 single point (28 atoms, 48 k-points, spin-polarised): 3.5 min on 16 vCPUs (Intel Xeon).", "Together these used 93 vCPU-minutes."]}}